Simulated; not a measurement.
{"formula": "Ti3SnO8", "space_group": "Immm", "property": "core-level shift in X-ray photoemission", "of": {"line": "Sn 3d", "reference": "white tin, in space group 141"}, "method": {"name": "r²SCAN without spin–orbit coupling, with a core electron taken out of one atom in a supercell of 48 atoms, and the valence electrons relaxed (ΔSCF). Our own script subtracts the reference crystal's result", "program": "VASP 6.6.1, with our DFT code and pydefect 0.10.1 for a charged supercell's images", "known_error": "In our tests on 16 lines of oxides with a gap, 11 shifts were 0.4 to 1.5 eV above the measured ones, by 1.1 on average, and the others, which were Ti's and those of the narrow-gap Bi₂O₂Se, were up to 0.8 below them."}, "notes": ["The hole leaves the supercell charged. The screening part includes a correction of +0.43 eV for its periodic images, with the electrons' permittivity of 5.5 to 6.7 that our DFT code gives in r²SCAN.", "Counted from the valence band's top, as the known error's measurements of such crystals are too, a shift tells as much of that top as of the atom's charge. Counted from the Fermi level, as most spectra are, the line would lie higher by up to that top's real distance from the conduction band. The top is r²SCAN's, whose error differs between kinds of state, so a small shift between two crystals with unlike tops may be the functional's.", "A positive shift is a higher binding energy than the reference's. The initial-state part is from the level's depth in the ground state, and the screening part is positive where the hole is screened less well than in the reference. Satellites, vibrations and surfaces are left out.", "The level's depth is from the crystal's own cell, and the screening part from two runs of the supercell with the same settings, with the hole and without. There the hole's atom is a species of its own, and the others may have softer PAW files.", "The reference was calculated at its measured structure.", "The remaining notes are on the crystal's structure and ground state.", "Another structure of this formula, one from Alexandria in space group P2, lies 14 meV per atom below the crystal.", "The gap in r²SCAN is typically 20 to 30% too narrow, by our tests."], "structure": {"cell": {"a": 6.032, "b": 6.565, "c": 6.568}, "sites": [["Ti", "2a", 0, 0, 0], ["Ti", "4f", 0.2513, 0.5, 0], ["Sn", "2b", 0, 0.5, 0.5], ["O", "4i", 0, 0, 0.3072], ["O", "4j", 0.5, 0, 0.3105], ["O", "8n", 0.2384, 0.1997, 0]], "relaxed_in": "r²SCAN", "starting_structure": "an ordered model of a disordered alloy, made by putting other elements into a structure from the Materials Project or the Crystallography Open Database and relaxing it with the learned potential PET-OMat"}, "values": {"binding_energy_from_the_valence_band_top_eV": 484.51, "binding_energy_shift_eV": -0.39, "initial_state_part_eV": -1.93, "screening_part_eV": 1.53, "counted_from": "the valence band's top", "reference_counted_from": "the Fermi level"}, "ground_state": {"method": "r²SCAN", "program": "our DFT code", "energy_above_hull_meV_per_atom": 37, "magnetic_order": "none"}, "run_times": {"this_property": ["Our DFT code, r²SCAN DFPT permittivity and Born charges with their ground state (12 atoms, 192 k-points, further k-points of its own for the field's response): 11 s on 16 vCPUs (AMD EPYC).", "pydefect, image-charge correction: 2 s on 4 vCPUs (AMD EPYC).", "Its runs, timed or not, include those on its reference."]}}